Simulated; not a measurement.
{"formula": "Nd2USe5", "space_group": "Pnma", "property": "altermagnetism and spin splitting", "method": {"name": "r²SCAN+rVV10", "program": "our DFT code", "known_error": "Its classing of a given order agreed with a second analysis for all 137 antiferromagnets in our tests, and r²SCAN overstated the largest splitting by 40% in the one metal that we set against photoemission (Yang et al., arXiv:2405.12575)."}, "notes": ["These values belong to the calculated collinear order, which may well not be the real one, and another order would have others.", "The class leaves out the moments of the 4f electrons that are held in the core, and so holds only while those have no order of their own.", "The remaining notes are on the crystal's structure and ground state.", "Nd is calculated as trivalent, with its 4f electrons held in the core, so their moment and levels are left out. Its PAW file is pslibrary's, regenerated with an added f projector that was set by agreement with VASP.", "A partly filled 5f shell has several states in r²SCAN, and a calculation can end in one that is up to 0.1 eV per atom above the lowest, with another gap and another ranking of the magnetic orders.", "The moments on uranium are the spins alone, without the orbital moment, which opposes the spin and is usually as large or larger. The real moments on uranium, and their order, may be quite different, or they may vanish.", "r²SCAN puts the filled 5f levels of uranium too high and the empty ones too low, so the real gap may be much wider than r²SCAN's.", "r²SCAN+rVV10 can choose the wrong magnetic order, or give one to a crystal that really has none."], "caution": "Some of these results are doubtful; see the notes after them.", "values": {"is_altermagnet_without_4f_moments": true, "largest_spin_moment_within_a_sphere_without_4f_moments_μB": 1.95, "wave_type": "d", "mean_splitting_in_the_top_1_eV_of_filled_states_eV": 0.009, "mean_splitting_in_the_bottom_1_eV_of_empty_states_eV": 0.006, "largest_splitting_in_those_filled_states_eV": 0.164, "is_clearly_below_other_sorts_of_order": false, "best_other_order_less_best_altermagnet_meV_per_magnetic_atom": 0.3}, "structure": {"cell": {"a": 12.352, "b": 8.44, "c": 7.851}, "sites": [["Nd", "8d", 0.178, 0.001, 0.0226], ["U", "4c", 0.4894, 0.25, 0.0763], ["Se", "4c", 0.2153, 0.25, 0.3023], ["Se", "4c", 0.3157, 0.25, 0.8286], ["Se", "4c", 0.4995, 0.25, 0.459], ["Se", "8d", 0.0955, 0.0444, 0.6641]], "relaxed_in": "r²SCAN+rVV10", "starting_structure": "a calculated one from the Materials Project"}, "ground_state": {"method": "r²SCAN+rVV10", "program": "our DFT code", "energy_above_hull_meV_per_atom": 0, "magnetic_order_without_4f_moments": "antiferromagnetic", "kind_of_order_is_decided_in_this_method": false}, "notes_on_the_results": {"notes": ["In the calculated order, spins are parallel out to 4.39 Å, and opposed in all of the U–U pairs at 6.75 Å and in none at 7.85 Å. The real crystal's pattern can be another.", "It is an altermagnet, of d-wave type. No translation or inversion takes one spin's atoms to the other's, but a twofold screw rotation does. So the two spins' bands are split, with a sign that changes across two surfaces through Γ. Of the orders that were searched, the best that isn't an altermagnet lies within 1 meV per U of it, which is too close to rank. That compares the best order of each sort on the structure and k-points of the search's rougher runs, and so leaves out what each gains by relaxing. An order that alternates from cell to cell is no altermagnet. For each of the 7 distinct ways to double the cell, the one that is most like this order was also run, with no atom moved from this order's own relaxed structure. The lowest of those, which alternates across the (101) planes, lies within 1 meV per U of it, which is too close to rank. The energy that is given for the best other order counts the lowest of the doubled cells too.", "The splittings leave out spin–orbit coupling, and are between each band and the same band of the other spin at its k-point. A mean splitting is over a mesh of 251 k-points that is skewed to keep off the planes where symmetry allows no splitting. The largest splitting found in the top 1 eV of the filled states is 0.16 eV, between −0.90 and −0.74 eV from the valence top, at a point near k = (0.17, 0.04, 0.11). Bands are paired in order of energy, which understates a splitting where they cross. Here k is in the reciprocal axes of the conventional cell.", "The remaining notes are on the crystal's structure and ground state.", "The magnetic order is undecided, since the lowest states are too close to rank with confidence.", "The gap depends on the order: in r²SCAN+rVV10 and on the same k-points, another state, with a net moment of 2.0 μB per formula unit, has a gap that is 0.09 eV narrower.", "A further run in VASP shows that spin–orbit coupling may open, close or invert a gap in the ground state."]}, "run_times": {"this_property": ["Our DFT code, r²SCAN+rVV10 single point with band energies (32 atoms, 75 k-points, bands at 125 k-points, spin-polarised): 3.6 min on 16 vCPUs (AMD EPYC).", "Our DFT code, r²SCAN+rVV10 single point, 8 runs (spin-polarised): from 66 s (32 atoms, 32 k-points) to 4.2 min (64 atoms, 16 k-points) on 16 vCPUs (AMD EPYC), summing to 22 min.", "Together these used 6.8 vCPU-hours."]}}